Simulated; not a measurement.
{"formula": "La3YGe2", "space_group": "Immm", "property": "relaxed structure and formation energy", "method": {"name": "r²SCAN", "program": "dft", "known_error": "On alloys and other crystals with few anions or none in our tests, it missed measured formation enthalpies by 0.05 eV per atom and volumes by 1.5% on average. Its competing phases and elements may have used any of our builds. Put on one zero, their energies agreed within 0.13 meV per atom in nine of ten, but about one magnetic run in fifty ended in another state."}, "notes": ["A learned potential took the relaxation's first steps, and DFT finished it. No distortion of lower symmetry was looked for, except any that an order of spins or orbitals brings, so the crystal may be unstable against one.", "The hull is built from a list of measured and predicted phases of these elements, in the same method. Most of those were relaxed by a learned potential and then loosely by DFT, which in a few left the potential's cell as it was.", "In our tests the cohesive energies of 22 transition metals missed by 0.4 eV per atom on average, and a compound carries its elements' errors in proportion.", "The states at the Fermi level are averaged over about 0.1 eV.", "A label such as La1 counts that element's sites, in the structure's order.", "The formation energy is relative to double hcp La, hcp Y (ferromagnetic in r²SCAN, unlike the real metal; the moments lower that metal by about 40 meV per Y atom) and diamond Ge.", "Our list of phases has no other structure of this formula, so none was compared.", "r²SCAN can give a metal moments that are too large, or that the real one lacks, and can choose the wrong order."], "values": {"formation_energy_eV_per_atom": -0.724, "energy_above_hull_meV_per_atom": 62, "cohesive_energy_eV_per_atom": 4.67, "band_gap_eV": 0.0, "states_at_fermi_level_per_eV_per_atom": 0.66, "unenhanced_sommerfeld_coefficient_mJ_per_K2_per_mol_of_atoms": 1.57, "density_g_per_cm3": 6.08, "volume_Å3_per_atom": 29.62, "magnetic_order": "antiferromagnetic", "kind_of_order_is_decided_in_this_method": true, "net_moment_μB_per_formula_unit": 0.0, "dimensions_of_bonding": 3, "is_polar": false, "nearest_neighbours_Å": {"Y–Ge": 3.13, "La–Ge": 3.17}, "neighbours": {"La1": "4 Ge at 3.20 Å, 4 Y at 3.25 Å and 4 La at 3.81 Å", "La2": "5 Ge (1 at 3.17 and 4 at 3.37 Å), 6 La (2 at 3.81 and 4 at 3.97 Å) and 2 Y at 3.86 Å", "Y": "4 Ge at 3.13 Å and 8 La (4 at 3.25 and 4 at 3.86 Å)", "Ge": "2 Y at 3.13 Å and 7 La (1 at 3.17, 2 at 3.20 and 4 at 3.37 Å)"}, "lowest_mixture_of_other_formulas": [{"formula": "La7Ge3", "space_group": "P6_3mc", "share_of_atoms": 0.63, "formation_energy_eV_per_atom": -0.696, "structure_is_from": "Alexandria"}, {"formula": "Y5Ge3", "space_group": "P6_3/mcm", "share_of_atoms": 0.267, "formation_energy_eV_per_atom": -0.927, "structure_is_from": "the Materials Project"}, {"formula": "La4Ge3", "space_group": "I-43d", "share_of_atoms": 0.104, "formation_energy_eV_per_atom": -0.974, "structure_is_by_analogy": true}], "energy_above_that_mixture_meV_per_atom": 62}, "structure": {"cell": {"a": 4.51, "b": 4.687, "c": 16.816}, "sites": [["La", "2a", 0, 0, 0], ["La", "4j", 0.5, 0, 0.1824], ["Y", "2c", 0.5, 0.5, 0], ["Ge", "4j", 0.5, 0, 0.3707]], "relaxed_in": "r²SCAN", "before_relaxation": {"source": "a calculated one from the Alexandria database", "space_group": "Immm", "cell": {"a": 4.512, "b": 4.696, "c": 16.763}, "sites": [["La", "2a", 0, 0, 0], ["La", "4j", 0.5, 0, 0.1818], ["Y", "2c", 0.5, 0.5, 0], ["Ge", "4j", 0.5, 0, 0.3693]]}}, "run_times": {"relaxation_and_ground_state": ["The learned potential PET-MAD, first guess at the structure, which DFT may not use (6 atoms): 13 s on 4 vCPUs (AMD EPYC).", "r²SCAN single point, 6 runs (6 atoms): from 11 s (243 k-points, light settings) to 70 s (243 k-points, spin-polarised, light settings) on 4 vCPUs (AMD EPYC), summing to 2.7 min.", "r²SCAN single point, 11 runs (spin-polarised): from 14 s (6 atoms, 512 k-points) to 90 s (12 atoms, 144 k-points, light settings) on 16 vCPUs, summing to 7.3 min.", "r²SCAN relaxation, 2 runs (spin-polarised): 17 s (6 atoms, 243 k-points, 5 steps) and 83 s (12 atoms, 256 k-points, 4 steps) on 16 vCPUs (AMD EPYC).", "r²SCAN single point with band energies (12 atoms, 256 k-points, bands at 150 k-points, spin-polarised): 60 s on 16 vCPUs (AMD EPYC).", "Together these used 2.9 vCPU-hours."]}}